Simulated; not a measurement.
{"formula": "MgCdSeS", "space_group": "P3m1", "property": "relaxed structure and formation energy", "method": {"name": "r²SCAN+rVV10", "program": "dft", "known_error": "On compounds with a large volume per atom in our tests, it missed measured formation enthalpies by 0.06 eV per atom and volumes by 1.7% on average. Its competing phases and elements may have used any of our builds. Put on one zero, their energies agreed within 0.13 meV per atom in nine of ten, but about one magnetic run in fifty ended in another state."}, "notes": ["A learned potential took the relaxation's first steps, and DFT finished it. No distortion of lower symmetry was looked for, except any that an order of spins or orbitals brings, so the crystal may be unstable against one.", "The hull is built from a list of measured and predicted phases of these elements, in the same method. Most of those were relaxed by a learned potential and then loosely by DFT, which in a few left the potential's cell as it was.", "Our list of phases has no other structure of this formula, so none was compared.", "The gap in r²SCAN+rVV10 is typically 20 to 30% too narrow, by our tests."], "structure": {"cell": {"a": 4.158, "c": 6.79}, "sites": [["Mg", "1a", 0, 0, 0], ["Cd", "1b", "1/3", "2/3", 0.4708], ["Se", "1a", 0, 0, 0.6208], ["S", "1b", "1/3", "2/3", 0.0972]], "relaxed_in": "r²SCAN+rVV10", "before_relaxation": {"source": "a calculated one from the Open Quantum Materials Database", "space_group": "P3m1", "cell": {"a": 4.202, "c": 6.853}, "sites": [["Mg", "1a", 0, 0, 0], ["Cd", "1b", "1/3", "2/3", 0.4706], ["Se", "1a", 0, 0, 0.6208], ["S", "1b", "1/3", "2/3", 0.0954]]}}, "values": {"formation_energy_eV_per_atom": -1.148, "energy_above_hull_meV_per_atom": 64, "cohesive_energy_eV_per_atom": 3.38, "band_gap_eV": 1.95, "gap_is_direct": true, "least_direct_gap_eV": 1.95, "density_g_per_cm3": 4.05, "volume_Å3_per_atom": 25.42, "magnetic_order": "none", "dimensions_of_bonding": 3, "is_polar": true, "nearest_neighbours_Å": {"Mg–S": 2.49, "Cd–S": 2.54, "Mg–Se": 2.57}, "neighbours": {"Mg": "3 S at 2.49 Å and 1 Se at 2.57 Å [MgS₃Se tetrahedron, angles 105 to 113°]", "Cd": "1 S at 2.54 Å and 3 Se at 2.61 Å [CdSSe₃ tetrahedron, angles 106 to 113°]", "Se": "1 Mg at 2.57 Å and 3 Cd at 2.61 Å", "S": "3 Mg at 2.49 Å and 1 Cd at 2.54 Å"}, "shortest_distances_of_other_pairs_Å": {"Mg–Cd": 4.0}, "lowest_mixture_of_other_formulas": [{"formula": "CdSe", "space_group": "P6_3mc", "share_of_atoms": 0.5, "formation_energy_eV_per_atom": -0.726, "structure_is_from": "the Materials Project"}, {"formula": "MgS", "space_group": "Fm-3m", "share_of_atoms": 0.5, "formation_energy_eV_per_atom": -1.699, "structure_is_from": "the Materials Project"}], "energy_above_that_mixture_meV_per_atom": 64}, "notes_on_the_results": {"notes": ["Through its 1 Se and 3 S, Mg shares corners with 6 Mg (Mg–S–Mg 113°) and 6 Cd. Through its 3 Se and 1 S, Cd shares corners with 6 Mg and 6 Cd (Cd–Se–Cd 106°).", "The formation energy is relative to hcp Mg, hcp Cd, trigonal Se and orthorhombic S₈.", "No moments survive from a start with parallel spins.", "The band gap is direct, at Γ."]}, "run_times": {"relaxation_and_ground_state": ["The learned potential PET-MAD, first guess at the structure, which DFT may not use (4 atoms): 9 s on 4 vCPUs (Intel Xeon).", "r²SCAN+rVV10 single point, 2 runs (4 atoms): 6 s (450 k-points) and 8 s (144 k-points, spin-polarised) on 4 vCPUs (AMD EPYC).", "r²SCAN+rVV10 relaxation (4 atoms, 144 k-points, 5 steps): 9 s on 4 vCPUs (AMD EPYC).", "r²SCAN+rVV10 single point with band energies, 2 runs (4 atoms, 144 k-points): 4 s (bands at 4 k-points) and 6 s (bands at 82 k-points) on 4 vCPUs (AMD EPYC).", "Together these used 2.8 vCPU-minutes."]}}